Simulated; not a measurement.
{"formula": "Er2Pt", "space_group": "Pnma", "property": "Bader charges", "method": {"name": "r²SCAN, with Bader's analysis of the density", "program": "our DFT code", "known_error": "In our tests on ten compounds of lanthanides with 4f in the core, our DFT code's charge on the lanthanide was 0.03 to 0.08 e higher than VASP's, and no other element's differed by more."}, "notes": ["A Bader charge is not an oxidation state: in a salt it's usually smaller, and in an alloy it also counts how the atoms share the space.", "Our own script averages the atoms' charges, and gives any maximum of the density on a bond between two like atoms of a non-metal or metalloid to those atoms.", "Electrons between the atoms, as in an electride, count as an atom's unless the density has a maximum there.", "The values leave out spin–orbit coupling.", "The remaining notes are on the crystal's structure and ground state.", "Er is calculated as trivalent, with its 4f electrons held in the core, so their moment and levels are left out. Its PAW file is pslibrary's, regenerated with an added f projector that was set by agreement with VASP.", "The ground state's values with spin–orbit coupling are our DFT code's without it, plus the changes that VASP finds in r²SCAN, since our DFT code can't add it with our PAW files that hold 4f electrons in the core."], "values": {"mean_charges_e": {"Er": 1.39, "Pt": -2.78}, "mean_basin_volumes_Å3": {"Er": 17.9, "Pt": 36.0}}, "structure": {"cell": {"a": 7.03, "b": 4.72, "c": 8.655}, "sites": [["Er", "4c", 0.009, 0.25, 0.1672], ["Er", "4c", 0.1437, 0.25, 0.581], ["Pt", "4c", 0.2412, 0.25, 0.9076]], "relaxed_in": "r²SCAN", "starting_structure": "a measured one from the Crystallography Open Database"}, "ground_state": {"method": "r²SCAN", "program": "our DFT code", "energy_above_hull_meV_per_atom": 0, "magnetic_order_without_4f_moments": "none"}, "repeats": [{"of": "Bader's analysis", "report": ["The program critic2 divided VASP's r²SCAN density of our DFT code's structure among the atoms by Bader's method.", "Bader charges, in e, as each element's mean: Er +1.33 and Pt −2.67.", "The f projector that our DFT code uses for Er was set by agreement with VASP, so the two codes aren't wholly independent here."]}], "run_times": {"this_property": ["Our DFT code, r²SCAN single point with Bader charges (12 atoms, 320 k-points): 18 s on 16 vCPUs (AMD EPYC)."]}}